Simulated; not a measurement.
{"formula": "K2PdF4", "space_group": "C2/m", "property": "infrared spectrum", "method": {"name": "r²SCAN, from the harmonic vibrations at Γ and the Born charges", "program": "dft", "known_error": "In our tests of r²SCAN on 200 measured infrared and Raman lines of 41 crystals, half of the frequencies were within 1.6% and nine in ten within 7%, soft ones worst, but no intensity was compared with a measurement."}, "notes": ["By symmetry, the optical modes are 5Ag + 4Bg, seen in Raman spectra alone; and 4Au + 5Bu, seen in infrared spectra alone.", "Only a few kinds of bond are examined in naming a mode's motion, so it may also stretch others.", "The lines are at their harmonic, transverse frequencies. Stability away from Γ wasn't calculated. Intensities are areas, averaged over directions and for a mole of the formula as it's written. A relative one has the largest as 100, and is null where symmetry forbids the line. Brackets give the direction of the field that is absorbed. Only the main shares of the kinetic energy are given.", "The remaining notes are on the crystal's structure and ground state.", "In our tests on compounds of Rh, Ir, Pd, Pt or Au with oxygen or a halogen, the gap in r²SCAN was typically 30 to 50% narrower than HSE06's, which may itself be too wide."], "caution": "Some of these results are doubtful; see the notes after them.", "values": {"infrared_active_lines": 9, "strongest_line_cm-1": 500, "its_intensity_km_per_mol": 337, "total_intensity_km_per_mol": 1031, "highest_polar_longitudinal_frequency_cm-1": 565, "lines": [{"frequency_cm-1": 116, "symmetry": "Ag", "relative_intensity": null, "raman_active": true, "kinetic_energy": "K 65%, F 35%"}, {"frequency_cm-1": 125, "symmetry": "Bg", "relative_intensity": null, "raman_active": true, "kinetic_energy": "F 100%", "motion": "turns PdF₄ groups"}, {"frequency_cm-1": 127, "symmetry": "Bg", "relative_intensity": null, "raman_active": true, "kinetic_energy": "F 61%, K 39%", "motion": "turns PdF₄ groups"}, {"frequency_cm-1": 127, "symmetry": "Bu (⊥ b)", "relative_intensity": 20, "raman_active": false, "kinetic_energy": "K 65%, Pd 32%"}, {"frequency_cm-1": 140, "symmetry": "Ag", "relative_intensity": null, "raman_active": true, "kinetic_energy": "K 87%"}, {"frequency_cm-1": 141, "symmetry": "Bu (⊥ b)", "relative_intensity": 22, "raman_active": false, "kinetic_energy": "K 66%, Pd 26%"}, {"frequency_cm-1": 147, "symmetry": "Au (∥ b)", "relative_intensity": 30, "raman_active": false, "kinetic_energy": "K 68%, Pd 22%"}, {"frequency_cm-1": 149, "symmetry": "Bg", "relative_intensity": null, "raman_active": true, "kinetic_energy": "K 61%, F 39%"}, {"frequency_cm-1": 183, "symmetry": "Ag", "relative_intensity": null, "raman_active": true, "kinetic_energy": "F 57%, K 43%", "motion": "turns PdF₄ groups"}, {"frequency_cm-1": 210, "symmetry": "Au (∥ b)", "relative_intensity": 0, "raman_active": false, "kinetic_energy": "F 100%", "motion": "bends PdF₄ groups"}, {"frequency_cm-1": 233, "symmetry": "Bu (⊥ b)", "relative_intensity": 29, "raman_active": false, "kinetic_energy": "F 69%, Pd 25%", "motion": "bends PdF₄ groups"}, {"frequency_cm-1": 244, "symmetry": "Ag", "relative_intensity": null, "raman_active": true, "kinetic_energy": "F 96%", "motion": "bends PdF₄ groups"}, {"frequency_cm-1": 256, "symmetry": "Au (∥ b)", "relative_intensity": 7, "raman_active": false, "kinetic_energy": "F 91%", "motion": "bends PdF₄ groups"}, {"frequency_cm-1": 260, "symmetry": "Bu (⊥ b)", "relative_intensity": 9, "raman_active": false, "kinetic_energy": "F 90%", "motion": "bends PdF₄ groups"}, {"frequency_cm-1": 446, "symmetry": "Bg", "relative_intensity": null, "raman_active": true, "kinetic_energy": "F 100%", "motion": "stretches Pd–F antisymmetrically"}, {"frequency_cm-1": 500, "symmetry": "Au (∥ b)", "relative_intensity": 100, "raman_active": false, "kinetic_energy": "F 70%, Pd 30%", "motion": "stretches Pd–F antisymmetrically"}, {"frequency_cm-1": 504, "symmetry": "Ag", "relative_intensity": null, "raman_active": true, "kinetic_energy": "F 100%", "motion": "stretches Pd–F symmetrically"}, {"frequency_cm-1": 511, "symmetry": "Bu (⊥ b)", "relative_intensity": 90, "raman_active": false, "kinetic_energy": "F 73%, Pd 27%", "motion": "stretches Pd–F antisymmetrically"}]}, "structure": {"cell": {"a": 9.47, "b": 5.909, "c": 4.292, "beta": 91.38}, "sites": [["K", "4i", 0.3484, 0, 0.2787], ["Pd", "2a", 0, 0, 0], ["F", "8j", 0.1078, 0.2394, 0.2209]], "relaxed_in": "r²SCAN", "starting_structure": "a calculated one from the Materials Project"}, "ground_state": {"method": "r²SCAN", "program": "dft", "energy_above_hull_meV_per_atom": 0, "magnetic_order": "none"}, "notes_on_the_results": {"notes": ["The second strongest line, at 511 cm⁻¹, is 90% as strong as the strongest, so a small error could make them change places.", "The Born charges, as means over directions and each element's atoms, are 1.22 for K, 1.49 for Pd and −0.98 for F. A line's dipole needn't follow from the mean Born charges, since their principal values run from 0.17 to 2.21 for Pd and from −1.63 to −0.64 for F."]}, "run_times": {"this_property": ["r²SCAN DFPT Γ-point phonons, permittivity and Born charges with their ground state (7 atoms, 120 k-points, further k-points of its own for the field's response): 13 s on 16 vCPUs (AMD EPYC)."]}}